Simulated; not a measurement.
{"formula": "Y4IrTeSe2", "space_group": "P2/m", "property": "magnetic ground state among collinear orders", "method": {"name": "r²SCAN+rVV10", "program": "dft", "known_error": "On metals with no moment on V to Ni or in an f shell in our tests, it told rightly whether a magnet has a net moment or is an antiferromagnet in 4 of 7, gave moments to 7 of 18 that have no magnetic order, and made weak magnets' moments several times too large. Its competing phases and elements may have used any of our builds. Put on one zero, their energies agreed within 0.13 meV per atom in nine of ten, but about one magnetic run in fifty ended in another state."}, "notes": ["The moments are spins alone, and a site's is that within a sphere whose radius is about 0.4 of its atom's shortest bond.", "A label such as Y1 counts that element's sites, in the structure's order.", "The values leave out spin–orbit coupling."], "caution": "Some of these results are doubtful; see the notes after them.", "values": {"magnetic_order": "antiferromagnetic", "kind_of_order_is_decided_in_this_method": true, "net_moment_μB_per_formula_unit": 0.0, "site_moments_μB": {"Y1": [0.08, -0.08], "Y2": [0.1, -0.1], "Ir": [0.05, -0.05]}, "list_of_orders": [{"order": "the ground state's order", "energy_meV_per_magnetic_atom": -4.5}, {"order": "no moments", "energy_meV_per_magnetic_atom": 0}]}, "structure": {"cell": {"a": 7.244, "b": 4.066, "c": 7.343, "beta": 108.83}, "sites": [["Y", "2m", 0.2457, 0, 0.7794], ["Y", "2n", 0.2316, 0.5, 0.2212], ["Ir", "1a", 0, 0, 0], ["Te", "1f", 0, 0.5, 0.5], ["Se", "1e", 0.5, 0.5, 0], ["Se", "1g", 0.5, 0, 0.5]], "relaxed_in": "r²SCAN+rVV10", "starting_structure": "a calculated one from the Alexandria database"}, "ground_state": {"method": "r²SCAN+rVV10", "program": "dft", "energy_above_hull_meV_per_atom": 75}, "notes_on_the_results": {"notes": ["By their coarse meshes of k-points, the list's energies can be several meV off.", "Spins are opposed in all of the Ir–Y1 pairs at 2.77 Å and in all of the Ir–Y2 pairs at 2.80 Å. The spins form alternating (100) layers, 1.6 to 3.6 Å apart. The pairs that Te or Se bridges at over 140° are Y–Se–Y at 5.74 to 6.34 Å (180°), all opposed; and Y–Te–Y at 6.05 Å (180°) and 6.07 Å (180°), all parallel. Only some starts reach its moments, and DFT often gives such a metal moments that the real one lacks, so this one's may not be real.", "This is the lowest state found from eight collinear starts. The list's distances and energies, per Y or Ir atom, are from rougher runs with fewer k-points, on the structure relaxed from parallel spins. With the two compared states relaxed and with the full k-points, this state lies 4.9 meV per Y or Ir atom below the state without moments."]}}